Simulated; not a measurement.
{"formula": "Ba3V2O8", "space_group": "R-3m", "property": "Seebeck coefficient against doping and temperature", "of": {"carriers": "holes"}, "method": {"name": "Boltzmann equation at a constant relaxation time, on r²SCAN's bands with spin–orbit coupling", "program": "The DFT code and BoltzTraP2 26.3.1", "known_error": "In our only tests with gaps over 1 eV in r²SCAN, on three oxides and TiCoSb, whose gaps reach 2.2 eV, it fell short of all 14 measured coefficients, typically by a third."}, "notes": ["BoltzTraP2 interpolated the bands from 56 k-points that symmetry leaves distinct, and misses further points near the edges by about 2 meV.", "Each mass is that of one parabolic band with as many holes and the same conductivity or Seebeck coefficient.", "The values without an axis are for grains of all orientations side by side.", "While one sign of carrier conducts, the coefficient depends on how the relaxation time changes with energy, and not on its length. The second set of values has scattering in proportion to the density of states, which in doped crystals missed measurements by more, nearly always falling short, and sometimes had the wrong sign.", "Doping only moves the Fermi level in the static crystal's bands, which is crude at 10²¹ per cm³. Phonon drag and polarons are left out, and whether the crystal can be so doped or so heated isn't calculated.", "The remaining notes are on the crystal's structure and ground state.", "In our tests on thirteen oxides of pentavalent V, the gap in r²SCAN was from 13% narrower than the measured one to 30% wider, and more often wider."], "caution": "Some of these results are doubtful; see the notes after them.", "values": {"net_doping_per_cm3": [1e+18, 1e+19, 1e+20, 1e+21], "seebeck_coefficient_microvolt_per_K": {"300 K": [704, 506, 313, 146], "600 K": [808, 610, 412, 220], "900 K": [853, 654, 456, 260]}, "seebeck_coefficient_with_scattering_by_density_of_states_microvolt_per_K": {"300 K": [599, 402, 212, 57], "600 K": [724, 526, 329, 145], "900 K": [791, 593, 396, 203]}, "seebeck_coefficient_by_axis_microvolt_per_K": {"a": {"300 K": [694, 496, 303, 138], "600 K": [812, 614, 417, 229], "900 K": [869, 671, 473, 279]}, "c": {"300 K": [711, 513, 319, 152], "600 K": [805, 606, 409, 215], "900 K": [840, 642, 443, 245]}}, "conductivity_over_relaxation_time_1e18_per_ohm_m_s": {"300 K": [0.0074, 0.073, 0.72, 5.9], "600 K": [0.0044, 0.044, 0.43, 3.9], "900 K": [0.003, 0.03, 0.3, 2.8]}, "conductivity_over_relaxation_time_by_axis_1e18_per_ohm_m_s": {"a": {"300 K": [0.0047, 0.046, 0.45, 3.5], "600 K": [0.0027, 0.027, 0.26, 2.4], "900 K": [0.0019, 0.019, 0.19, 1.8]}, "c": {"300 K": [0.013, 0.13, 1.3, 11], "600 K": [0.0077, 0.077, 0.77, 7.0], "900 K": [0.0051, 0.051, 0.51, 4.8]}}, "fermi_level_below_the_valence_band_top_eV": {"300 K": [-0.14, -0.08, -0.02, 0.06], "600 K": [-0.36, -0.24, -0.12, 0.0], "900 K": [-0.61, -0.43, -0.25, -0.07]}, "conductivity_mass_in_electron_masses": {"300 K": [3.8, 3.8, 3.9, 4.8], "600 K": [6.5, 6.5, 6.5, 7.2], "900 K": [9.4, 9.4, 9.4, 10]}, "seebeck_mass_in_electron_masses": {"300 K": [5.1, 5.1, 5.2, 5.9], "600 K": [5.7, 5.7, 5.7, 5.7], "900 K": [5.4, 5.4, 5.4, 5.3]}, "highest_power_factor_over_relaxation_time_1e10_W_per_m_K2_s": {"300 K": 13, "600 K": 19, "900 K": 19}, "doping_at_that_power_factor_per_cm3": {"300 K": 1e+21, "600 K": 1e+21, "900 K": 1e+21}, "seebeck_coefficient_at_that_power_factor_microvolt_per_K": {"300 K": 149, "600 K": 220, "900 K": 260}, "gap_of_these_bands_eV": 4.18}, "structure": {"cell": {"a": 5.79, "c": 21.345}, "sites": [["Ba", "3a", 0, 0, 0], ["Ba", "6c", 0, 0, 0.2051], ["V", "6c", 0, 0, 0.4072], ["O", "6c", 0, 0, 0.3277], ["O", "18h", 0.161, 0.839, 0.5657]], "relaxed_in": "r²SCAN", "starting_structure": "a measured one from the Crystallography Open Database"}, "ground_state": {"method": "r²SCAN", "program": "dft", "energy_above_hull_meV_per_atom": 0, "magnetic_order": "none"}, "notes_on_the_results": {"notes": ["The bands have a gap of 4.18 eV, against a gap of 4.19 eV without spin–orbit coupling.", "Within 0.3 eV of their top, the valence bands have maxima at the zone-boundary point k = (0, 0, 1.5) (one valley), at the zone-boundary point k = (0, 0, 1.5) (one valley, 0.02 eV lower), at the zone-boundary point k = (0, 0, 1.5) (one valley, 0.17 eV lower) and at the zone-boundary point k = (0.5, 0, 0.5) (3 valleys, 0.27 eV lower). Here k is in the reciprocal axes of the conventional cell. Valleys with a barrier of under 15 meV between them count as one.", "The highest power factor is sought among the dopings of 10¹⁷ to 10²¹ per cm³ that give the coefficient the carriers' own sign, and leave the Fermi level within 0.5 eV of the gap. At 600 and 900 K it is still rising at one of those limits."]}, "run_times": {"this_property": ["r²SCAN+SOC single point with band energies, 2 runs (13 atoms, 4×4×4 k-mesh): 19 s (bands at 28 k-points) and 68 s (bands at 68 k-points) on 16 vCPUs (AMD EPYC).", "BoltzTraP2, band interpolation and Boltzmann transport (13 atoms, 14 bands, 56 irreducible k-points): 6 s on 4 vCPUs (AMD EPYC).", "BoltzTraP2, band interpolation and search for valleys (13 atoms, 14 bands, 56 irreducible k-points): 3 s on 4 vCPUs (AMD EPYC).", "Together these used 24 vCPU-minutes."]}}